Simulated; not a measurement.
{"formula": "Sb2S3", "space_group": "Pnma", "property": "relaxed structure and ground state", "method": {"name": "rev-vdW-DF2", "program": "VASP 6.6.1", "in_general": "The crystal is relaxed with density functional theory in VASP, a plane-wave PAW code, using rev-vdW-DF2, a nonlocal van der Waals functional, with spin. DFT starts from a learned potential's guess (PET-MAD or PET-OMat) where that lies near the starting structure, and from the starting structure too where the guess goes far. A few collinear magnetic orders are tried wherever a moment survives, and the relaxation keeps the starting symmetry unless such an order lowers it. All this is at 0 K, for perfectly ordered crystals, without zero-point energy, spin–orbit coupling or a Hubbard U. VASP gives the energies, forces and stresses, and our own optimiser moves the atoms and the cell, with the stress corrected for the finite cutoff."}, "values": {"volume_Å3_per_atom": 24.46, "density_g_per_cm3": 4.61, "formation_energy_eV_per_atom": -0.315, "band_gap_eV": 1.23, "least_direct_gap_eV": 1.27, "magnetic_order": "none"}, "structure": {"cell": {"a": 11.385, "b": 3.872, "c": 11.099}, "sites": [["Sb", "4c", 0.0245, 0.25, 0.1731], ["Sb", "4c", 0.3487, 0.25, 0.9649], ["S", "4c", 0.0499, 0.25, 0.6258], ["S", "4c", 0.2089, 0.25, 0.3073], ["S", "4c", 0.3753, 0.25, 0.559]], "relaxed_in": "rev-vdW-DF2", "starting_structure": "a measured one from the Crystallography Open Database", "before_relaxation": {"space_group": "Pnma", "cell": {"a": 11.314, "b": 3.837, "c": 11.234}, "sites": [["Sb", "4c", 0.0294, 0.25, 0.174], ["Sb", "4c", 0.3506, 0.25, 0.964], ["S", "4c", 0.0498, 0.25, 0.623], ["S", "4c", 0.2078, 0.25, 0.3081], ["S", "4c", 0.3751, 0.25, 0.5612]]}}, "measured": ["Measured at 293 K: a = 11.314 Å, b = 3.837 Å and c = 11.234 Å (Kyono et al., Physics and Chemistry of Minerals, 2002; COD 9007051). The relaxed volume is 0.3% larger. In the measured cell, the relaxed fractional coordinates put every atom within 0.06 Å of its measured place."], "notes_on_the_results": {"notes": ["Relaxed Sb₂S₃: space group Pnma, 20 atoms in the primitive cell, 24.46 Å³ per atom, 4.61 g/cm³", "Neighbours: Sb1 has 6 S (3 at 2.57 to 2.58 and 3 at 3.07 to 3.09 Å) [1 more S at 3.60 Å]. Sb2 has 5 S (1 at 2.50, 2 at 2.69 and 2 at 2.88 Å) [2 more S at 3.37 Å]. S1 has 5 Sb (1 at 2.50, 2 at 2.88 and 2 at 3.07 Å). S2 has 3 Sb (1 at 2.57 and 2 at 2.69 Å). S3 has 3 Sb (2 at 2.58 and 1 at 3.09 Å, the nearest two 97° apart). The shortest Sb–Sb distance is 3.87 Å.", "The strongest bonds, judged by their lengths, form chains, and the shortest contact between those is Sb–S at 3.09 Å.", "Formation energy: −0.315 eV per atom, from rhombohedral Sb (space group R-3m) and orthorhombic S₈ (space group Fddd).", "Magnetism: no moments survive from a start with parallel spins.", "Band gap (rev-vdW-DF2): 1.23 eV, indirect, from a point near k = (0.33, 0, 0.17) to a point near k = (0, 0, 0.33). At their nearest, the two edges' k-points lie 0.21 Å⁻¹ apart. The least direct gap is 1.27 eV, at a point near k = (0, 0, 0.2). Here k is in the reciprocal axes of the conventional cell."]}, "run_times": {"this_calculation": ["VASP, rev-vdW-DF2 single point (20 atoms, 12 k-points, spin-polarised, light settings): 3.9 min on 32 vCPUs (AMD EPYC).", "The learned potential PET-OMat, finite-difference Hessian to precondition DFT's relaxation, 2 runs (20 atoms): 9 to 11 s each on 4 vCPUs (AMD EPYC).", "VASP, rev-vdW-DF2 relaxation, 2 runs (20 atoms): 6.6 min (40 k-points, 3 steps) and 13 min (12 k-points, 8 steps) on 32 vCPUs (AMD EPYC).", "VASP, rev-vdW-DF2 single point with band energies (20 atoms, 20 k-points, bands at 108 k-points): 8.4 min on 32 vCPUs (Intel Xeon).", "Together these used 17 vCPU-hours."]}}